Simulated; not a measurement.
{"formula": "Cd(BF4)Br", "space_group": "C2/m", "property": "band gap", "method": {"name": "HSE06, without phonons or spin–orbit coupling, but for the values that name the coupling", "program": "dft"}, "notes": ["Coordinates of k are in the reciprocal axes of the conventional cell."], "caution": "The crystal's structure or ground state is in some doubt; see the notes after the results.", "values": {"band_gap_eV": 4.7, "gap_type": "direct", "valence_top_at": "Γ", "conduction_bottom_at": "Γ", "least_direct_gap_eV": 4.7, "band_gap_with_spin_orbit_eV": 4.62}, "structure": {"cell": {"a": 9.948, "b": 6.842, "c": 7.531, "beta": 118.66}, "sites": [["Cd", "4i", 0.192, 0, 0.1809], ["B", "4i", 0.4019, 0, 0.7082], ["Br", "4i", 0.0692, 0, 0.794], ["F", "4i", 0.3664, 0, 0.5013], ["F", "4i", 0.4386, 0, 0.1741], ["F", "8j", 0.1625, 0.334, 0.2552]], "relaxed_in": "r²SCAN+rVV10", "starting_structure": "a calculated one from the Alexandria database"}, "ground_state": {"method": "r²SCAN+rVV10", "program": "dft", "energy_above_hull_meV_per_atom": 66, "band_gap_eV": 3.85, "magnetic_order": "none"}, "notes_on_the_results": {"notes": ["The valence bands are as high at a point near k = (0.33, 0.33, 0), to within 0.01 eV.", "The gap with spin–orbit coupling is HSE06's, less the 0.08 eV that the coupling takes from the gap in r²SCAN on this structure.", "The remaining notes are on the crystal's structure and ground state.", "The crystal's relaxation moved far from the starting structure.", "The crystal's strongest bonds, judged by their lengths, formed layers before its relaxation, and now form a three-dimensional network.", "Started from a learned potential's guess instead, DFT relaxes the crystal into another form, with space group C2/m and 17.46 Å³ per atom, which is 4 meV per atom lower."], "on_the_method": {"known_error": "In our tests on ten ionic halides to which it gave 4 to 6 eV, HSE06 was 1.1 to 2.6 eV narrower than the measured band gap."}}, "run_times": {"this_property": ["HSE06 single point with band energies (14 atoms, 3×3×3 k-mesh, bands at 5 k-points): 19 s on 16 vCPUs (Intel Xeon).", "r²SCAN single point, 2 runs (14 atoms): 12 s (45 k-points) and 24 s (180 k-points) on 4 vCPUs (Intel Xeon).", "r²SCAN single point with band energies (14 atoms, 45 k-points, bands at 107 k-points): 5 s on 16 vCPUs (AMD EPYC).", "r²SCAN single point with band energies (14 atoms, 45 k-points, bands at 36 k-points): 16 s on 4 vCPUs (Intel Xeon).", "r²SCAN+SOC single point with band energies (14 atoms, 45 k-points, with a search for the band edges over many further k-points): 12 s on 16 vCPUs (Intel Xeon).", "Together these used 13 vCPU-minutes.", "Of these, the runs added for a study of the band edges with spin–orbit coupling (methods run: r²SCAN, r²SCAN+SOC) used 8.0 vCPU-minutes.", "A calculation may also rest on runs that weren't added for it."]}}